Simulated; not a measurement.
{"formula": "BaFeF4", "space_group": "Cmc2_1", "property": "the electronic and static permittivities, Born charges and optical vibrations at Γ", "method": {"name": "the dielectric response, starting from the crystal as relaxed in PBE", "program": "our DFT code", "run_in": "PBE", "as_run": ["Our DFT code calculated the response to a field and the vibrations at Γ by perturbation theory in PBE, for the relaxed crystal, in its magnetic order and averaged over that order's domains."], "by_quantity": ["birefringence: PBE, of the electrons alone, at long wavelengths; in size", "refractive index: PBE, of the electrons alone, at long wavelengths"], "in_general": "Perturbation theory gives the electronic permittivity and, except in most magnets, the Born charges. Where it can't take the ground state's functional, another stands in. Harmonic vibrations give the ions' part. Against measurements, r²SCAN's electronic permittivity was typically 5% off (HSE06's 2%), at worst 31% high or 66% low, and the top frequency 3%. Across 120 crystals, r²SCAN's static permittivity was typically 4% off below 20, and 21% above. Our DFT code gives the electrons' response and force constants. A repeat uses VASP. Our own scripts take slopes where runs give only forces or Berry phases, impose symmetry and sum rules, find the modes, and apply Gonze and Lee's formulas.", "caveats": ["In our tests r²SCAN's ε∞ was 7% above measurement in GaAs, but 29% in Cu₂O, whose band edge has d states."]}, "notes": ["Our DFT code calculated the response to a field and the vibrations at Γ by perturbation theory in PBE, for the relaxed crystal, in its magnetic order and averaged over that order's domains."], "caution": "Some of these results are doubtful; see the notes after them.", "values": {"electronic_permittivity": 2.75, "static_permittivity": 13.6, "refractive_index": 1.659, "birefringence": 0.086, "lowest_optical_vibration_at_Γ_in_cm⁻¹": 51, "highest_vibration_at_Γ_without_the_longitudinal_shift_in_cm⁻¹": 453, "highest_vibration_at_Γ_with_the_longitudinal_shift_in_cm⁻¹": 488}, "structure": {"cell": {"a": 4.323, "b": 15.161, "c": 5.793}, "sites": [["Ba", "4a", 0, 0.1524, 0], ["Fe", "4a", 0, 0.4133, 0.0376], ["F", "4a", 0, 0.085, 0.5476], ["F", "4a", 0, 0.3038, 0.2367], ["F", "4a", 0, 0.3273, 0.763], ["F", "4a", 0, 0.4692, 0.3931]], "relaxed_in": "PBE", "starting_structure": "a measured one from the Crystallography Open Database"}, "notes_on_the_results": {"notes": ["Electronic permittivity ε∞, with the ions held: 2.91 along a, 2.62 along b and 2.73 along c, with a mean of 2.75. Well below the gap and above the vibrations, the mean gives a refractive index of 1.659, and the birefringence is 0.086. In PBE, whose gaps are usually too narrow, the least direct gap is only 0.54 eV, so the index and the figures that follow from it may be too large. In our tests r²SCAN's ε∞ was 7% above measurement in GaAs, but 29% in Cu₂O, whose band edge has d states.", "Born charges in e, as means over directions: Ba +2.71 (principal values +2.38, +2.86 and +2.90), Fe +2.28, F1 −1.23 (principal values −1.92, −1.01 and −0.76), F2 −1.30 (principal values −1.53, −1.24 and −1.13), F3 −1.29 (principal values −1.59, −1.21 and −1.07), F4 −1.18 (principal values −1.71, −0.96 and −0.86). For a shift and a field along c they are +2.75, +2.20, −0.96, −1.25, −1.50 and −1.24.", "Static permittivity, with the ions free and the cell held: 10.2 along a, 18.2 along b and 12.5 along c, with a mean of 13.6. Of the 10.9 that the ions add to the mean, 3.44 comes from the vibration at 51 cm⁻¹ (kinetic energy 61% Ba and 30% F) and 1.47 from that at 195 cm⁻¹ (67% F and 30% Fe). The polar vibrations' mean frequency, weighted by what each adds and taken over inverse squares, is 76 cm⁻¹.", "Optical vibrations at Γ, without the longitudinal shift, run from 51 to 453 cm⁻¹, and number 33. The lowest one's kinetic energy is 61% Ba and 30% F, and the highest one's 89% F and 11% Fe. With the field that a long polar wave brings, the highest frequency in any direction is 488 cm⁻¹, and that vibration's kinetic energy is 72% F and 27% Fe."], "on_the_method": {"caveats": ["In PBE, whose gaps are usually too narrow, the least direct gap is only 0.54 eV, so the index and the figures that follow from it may be too large."]}}, "run_times": {"this_calculation": ["Our DFT code, PBE DFPT Γ-point phonons, permittivity and Born charges with their ground state (24 atoms, 120 k-points, 480-point k-mesh for the field's response in a reduced basis, spin-polarised): 48 min on 32 vCPUs (Intel Xeon)."]}}